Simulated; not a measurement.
{"formula": "RbLaSe2", "space_group": "R-3m", "property": "lattice thermal conductivity", "of": {"temperature_K": 600}, "method": {"name": "the phonons' Boltzmann equation with three-phonon, four-phonon and isotope scattering, and wave-like tunnelling between branches, on forces from r²SCAN+rVV10", "program": "The DFT code, phono3py 4.13 and FourPhonon 1.3, with our own scripts for the force constants", "known_error": "In our tests near 300 K, some in PBEsol, crystals that were too anharmonic for this method or had imaginary modes came out at 0.3 to 4 times the measured value."}, "notes": ["Wavevectors q are in the reciprocal axes of the conventional cell.", "The remaining notes are on the crystal's structure and ground state.", "The gap in r²SCAN+rVV10 is typically 20 to 30% too narrow, by our tests."], "caution": "Some of these results are doubtful; see the notes after them.", "values": {"conductivity_W_per_m_K": null}, "structure": {"cell": {"a": 4.44, "c": 23.639}, "sites": [["Rb", "3a", 0, 0, 0], ["La", "3b", 0, 0, 0.5], ["Se", "6c", 0, 0, 0.235]], "relaxed_in": "r²SCAN+rVV10", "starting_structure": "a measured one from the Crystallography Open Database"}, "ground_state": {"method": "r²SCAN+rVV10", "program": "dft", "energy_above_hull_meV_per_atom": 0, "magnetic_order": "none"}, "notes_on_the_results": {"notes": ["The conductivity isn't settled, since in displacements as large as thermal motion's at 600 K the cubic forces are 30.8% of the harmonic ones, and we trust force constants of the lattice at rest only up to 30%. Its phonons' widths are on average 3.3% of their frequencies. The fitted force constants give no imaginary phonon.", "The solution itself came to 1.46 W/(m K), as a mean over directions. That and the figures below may be far off, and count as no values. In our tests, crystals that were too anharmonic mostly came out at 0.4 to 0.9 times their measured conductivities, but CuI at 4 times. The force constants were fitted to the forces in 108 randomly displaced supercells, with Born charges found by perturbation theory with r²SCAN.", "By direction, the solution came to 1.72 W/(m K) in the plane of a and b, and 0.93 along c.", "The heat capacity is 1.22 MJ/(m³ K). In displacements as large as classical thermal motion's, the cubic forces are 31% of the harmonic ones. The strongest bonds set that figure, which says little of a loosely held atom. Over all the modes, most of which carry little heat, the phonons' widths are on average 3.3% of their frequencies, and would be 2.1% without four-phonon scattering. Four-phonon collisions make 19% of the scattering of those that carry the heat.", "Half of the heat is carried by phonons below 52 cm⁻¹, and nine tenths below 104, in a spectrum that reaches 198. Half is carried by free paths of over 8.1 nm, in modes that hold 5.0% of the heat capacity. Half is carried by phonons that are faster than 1.7 km/s, and half by those that live longer than 4.4 ps. These medians follow whichever modes still carry the heat, so more scattering can raise them.", "By frequency, in steps of 20 cm⁻¹ from zero, the shares of the heat are 16, 17, 30, 18, 8, 2, 2 and 4%, with 3% above 160. By branch, counted from the lowest at each wavevector, the first 6 carry 29, 26, 22, 4, 8 and 3%, and the other 6 together 9%.", "These are the 8 modes with the largest shares of the heat on this mesh of 3,969 wavevectors, each with its number of equivalent wavevectors, its frequency, speed and lifetime, and their joint share: branch 1 at q = (0, 1/21, 1/3), ×6, 13 cm⁻¹, 2.1 km/s, 87 ps, 2.2%; branch 3 at q = (1/21, 0, 0), ×6, 16 cm⁻¹, 4.0 km/s, 23 ps, 2.1%; branch 2 at q = (1/21, 0, 1/3), ×6, 13 cm⁻¹, 2.1 km/s, 70 ps, 1.9%; branch 2 at q = (1/21, 0, 0), ×6, 10 cm⁻¹, 2.4 km/s, 53 ps, 1.8%; branch 3 at q = (0, 0, 1/3), ×2, 16 cm⁻¹, 3.4 km/s, 40 ps, 1.2%; branch 1 at q = (1/21, 0, 1/3), ×6, 12 cm⁻¹, 1.8 km/s, 58 ps, 1.1%; branch 2 at q = (2/21, 0, 1/3), ×6, 18 cm⁻¹, 1.9 km/s, 62 ps, 0.9%; branch 1 at q = (1/21, 0, 0), ×6, 9 cm⁻¹, 2.2 km/s, 30 ps, 0.8%. The modes nearest Γ also stand for the longer waves that the mesh misses, so their shares, and those of the lowest frequencies, depend on the mesh. The four-phonon rates are sampled at random, so the lifetime and share of a mode that is scattered mostly that way can be far off.", "It would be 29% higher without four-phonon scattering, the same with one isotope of each element, and 3% lower by relaxation times, which treat every collision as resisting the flow. Tunnelling between modes gives 6% of it, or 0.09 W/(m K), which is left out of the shares of the heat above. Our own correction for the longest sound waves, which phono3py's mesh samples poorly, gives 5% of the conductivity. In grains of 100 nm, whose walls scatter every phonon, it is 1.25 W/(m K), or 86% as much. That includes 0.09 W/(m K) of tunnelling, which was calculated again with the walls' scattering added to the modes' widths. Of the heat in those grains, tunnelling aside, half is carried below 55 cm⁻¹ and nine tenths below 124, and the lowest three branches carry 73%. With tunnelling, the conductivity within such a grain is 1.50 W/(m K) along a, 1.50 along b and 0.75 along c. Tunnelling isn't calculated again for the mean values without four-phonon scattering and with one isotope of each element, but is held at 0.09 W/(m K).", "By the fitted force constants, the lowest optical mode at Γ is 71 cm⁻¹, moving the atoms mostly perpendicular to c, with 75% of its kinetic energy on Rb and 20% on La; and the lowest mode of the waves that double the cell, at q = (0, 0, 3/2), is 35 cm⁻¹, moving the atoms mostly perpendicular to c, with 54% of its kinetic energy on La and 46% on Se. Under 40 cm⁻¹ the fit can be off by tens of cm⁻¹, and can hide a weak instability. A mode can be low because its atoms are heavy, so these shares needn't show which atom is held most loosely.", "A separate calculation of its harmonic spectrum, by frozen waves, found no imaginary mode at its own wavevectors."]}, "run_times": {"this_property": ["Drawing of randomly displaced supercells: 1 s on 4 vCPUs (AMD EPYC).", "r²SCAN+rVV10 single point, 58 runs: from 9 s (28 atoms, 8 k-points) to 36 s (32 atoms, 18 k-points) on 16 vCPUs (AMD EPYC), summing to 14 min.", "r²SCAN+rVV10 single point, 54 runs: from 9 s (16 atoms, 2×2×2 k-mesh) to 34 s (24 atoms, 2×2×2 k-mesh) on 4 vCPUs (AMD EPYC), summing to 20 min.", "r²SCAN DFPT permittivity and Born charges with their ground state (4 atoms, 108 k-points, further k-points of its own for the field's response): 20 s on 4 vCPUs (AMD EPYC).", "phono3py and FourPhonon, phonon Boltzmann transport with three-phonon scattering and randomly sampled four-phonon processes, after a fit of force constants to given forces (4 atoms, 3,969 three-phonon q-points): 3.1 min on 16 vCPUs (Intel Xeon).", "Together these used 5.8 vCPU-hours."]}}